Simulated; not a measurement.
{"material": "amorphous Al₅₇Si₃₇Zr₆ oxide", "family": "amorphous high-κ oxides", "design": {"base": "Al", "second": "Si", "second_percent": 37, "third": "Zr", "third_percent": 6, "fourth": null, "fourth_percent": 0, "nitrogen": 0}, "nominal_atomic_percent": {"Al": 20.99, "O": 63.17, "Si": 13.63, "Zr": 2.21}, "method": "One cell of this glass, which learned potentials quenched from the melt and DFT then relaxed. One cell's values scatter about the glass's. Springs kept the hot anions from pairing. So fast a quench leaves more disorder than a real glass has, and the composition may really crystallise or unmix. VASP then calculated the cells in r²SCAN+rVV10 at one k-point, without spin. A cell counts as relaxed if no force is over 0.15 eV/Å. A learned potential proposes how the ions follow a strain or a field, and directions in which it slides are pinned. That can leave one cell's modulus a fifth too high. The moduli are Voigt's averages, an upper bound. Neighbours are counted within 1.32 times the cation's usual distance to its three nearest anions, and their means are over the cations. The mean bond length averages each kind of bond's median. The formation energy is from the elements' crystals and molecules, whose runs had their own cutoff and k-meshes, with no correction. The electrons' responses are plain r²SCAN's. The spectrum is of independent electrons on a finer mesh, with the empty bands raised by HSE06's shift. Tauc's line is fitted where α is 30,000 to 200,000 per cm, and no gap is given where it ends well below the cells' lowest transitions. The index is at 633 nm, from ε∞ in a finite field, with that spectrum's dispersion.", "check_against_measurements": {"summary": "Against measurements on dense films and bulk glasses of oxides and oxynitrides, this method's mean error, and its root-mean-square error in a change, were: density 1% low and 5% (45 cases); Young's modulus 18% low and 21% (29 cases); index 1% high and 3% (34 cases); dielectric constant κ 3% low and 37% (76 cases); Tauc gap 13% low and 23% (31 cases, and 1 with no value). Over amorphous materials of all sorts, they were 1% high and 2% for 50 bond lengths, and 1% high and 13% for 53 coordination numbers. No formation energy or thermal conductivity was compared.", "properties": {"density": {"bar": "met", "least_change_taken_as_resolved": "12%"}, "Young's modulus": {"bar": "missed, with an error in a change of 21% (23% among films), against a bar of 11% and 64% for predicting no change", "least_change_taken_as_resolved": "26%"}, "refractive index": {"bar": "missed, with an error in a change of 4.1% among films, against a bar of 3.5% and 19% for predicting no change", "least_change_taken_as_resolved": "7%"}, "dielectric constant κ": {"bar": "missed, with an error in a change of 37% (45% among films), against a bar of 15% and 90% for predicting no change", "least_change_taken_as_resolved": "57%"}, "Tauc gap": {"bar": "missed, with an error in a change of 23%, against a bar of 9% and 39% for predicting no change", "least_change_taken_as_resolved": "26%"}, "mean bond length": {"bar": "missed, with an error in a change of 2.7% among films, against a bar of 2% and 22% for predicting no change", "least_change_taken_as_resolved": "4%"}, "mean coordination number": {"bar": "missed, with an error in a change of 13% (15% among films), against a bar of 10% and 69% for predicting no change", "least_change_taken_as_resolved": "17%"}}}, "atoms_in_the_cell": {"Al": 22, "O": 65, "Si": 14, "Zr": 2}, "density_g_per_cm3": 3.033, "youngs_modulus_gpa": 131.872, "mean_coordination": 4.395, "mean_bond_length_angstrom": 1.766, "formation_energy_ev_per_atom": -3.103, "bulk_modulus_gpa": 98.615, "shear_modulus_gpa": 51.628, "failures": [], "structure_from_the_learned_potential": {"cubic_cell_side_angstrom": 10.692, "positions_angstrom": {"Al": [[3.441, 0.274, 0.037], [0.745, 9.933, 9.838], [3.248, 9.019, 8.227], [3.306, 1.026, 3.101], [4.643, 5.448, 9.983], [4.357, 2.957, 1.09], [0.776, 4.739, 5.768], [0.966, 7.621, 4.641], [6.637, 0.86, 9.993], [10.35, 6.665, 7.407], [9.028, 8.55, 3.409], [5.644, 4.087, 3.108], [5.223, 1.556, 4.848], [0.938, 2.198, 9.667], [2.377, 3.966, 3.3], [1.267, 9.558, 2.136], [3.937, 2.301, 8.892], [4.15, 3.942, 5.934], [1.681, 1.735, 5.091], [8.161, 4.942, 6.13], [0.571, 9.695, 6.766], [1.965, 6.323, 0.943]], "O": [[3.468, 1.401, 4.93], [9.483, 9.926, 7.277], [2.663, 7.715, 4.478], [4.468, 9.783, 1.017], [8.43, 10.156, 2.843], [2.758, 9.998, 3.22], [9.86, 5.325, 6.368], [4.12, 2.871, 7.285], [8.959, 1.929, 2.003], [3.505, 1.505, 1.386], [7.237, 8.05, 3.11], [7.069, 2.538, 9.951], [6.155, 0.642, 5.926], [1.312, 5.7, 7.291], [3.462, 8.755, 9.921], [4.834, 9.264, 4.917], [7.627, 4.895, 7.793], [5.368, 3.327, 4.686], [4.366, 10.098, 7.455], [6.365, 5.088, 10.39], [3.924, 6.565, 0.521], [4.117, 3.668, 10.216], [1.507, 9.528, 8.272], [7.429, 6.161, 5.124], [1.878, 2.259, 3.354], [4.567, 8.14, 2.585], [1.097, 0.283, 5.809], [10.447, 8.673, 10.461], [10.132, 4.148, 2.664], [9.261, 1.826, 7.148], [5.469, 6.664, 8.655], [10.494, 0.748, 9.202], [0.213, 2.853, 0.395], [5.25, 0.773, 3.233], [0.21, 0.218, 2.496], [4.77, 5.542, 6.207], [8.874, 8.741, 5.122], [8.56, 4.135, 0.682], [2.503, 1.381, 9.513], [1.665, 5.694, 10.074], [9.103, 6.565, 3.095], [4.884, 1.022, 9.754], [1.744, 10.353, 0.509], [3.432, 7.642, 7.217], [7.785, 0.247, 8.844], [2.21, 8.037, 1.453], [1.388, 3.497, 8.587], [8.653, 7.509, 7.499], [6.749, 9.018, 6.802], [2.513, 4.218, 5.105], [3.959, 3.976, 2.507], [3.516, 5.317, 8.487], [0.441, 7.986, 6.301], [8.26, 7.162, 0.037], [0.189, 8.471, 3.273], [8.325, 3.426, 5.286], [10.683, 6.479, 1.174], [6.873, 10.639, 0.758], [1.649, 5.258, 2.323], [0.336, 2.964, 5.582], [9.436, 1.191, 4.506], [10.022, 6.359, 9.153], [0.51, 5.926, 4.321], [6.555, 5.468, 2.777], [6.094, 3.194, 1.563]], "Si": [[3.706, 8.726, 3.863], [3.772, 8.262, 0.843], [9.475, 0.714, 2.945], [9.856, 7.182, 10.564], [1.867, 5.017, 8.668], [10.577, 5.706, 2.728], [7.475, 6.486, 3.566], [7.058, 3.723, 0.288], [9.445, 2.352, 5.613], [9.714, 3.22, 1.386], [5.47, 9.931, 6.316], [8.325, 8.797, 6.582], [4.335, 6.387, 7.466], [9.155, 0.616, 8.187]], "Zr": [[6.211, 9.848, 2.323], [7.518, 6.368, 8.975]]}}, "structure_relaxed_by_dft": {"cubic_cell_side_angstrom": 10.655, "positions_angstrom": {"Al": [[3.432, 0.262, 0.03], [0.727, 9.908, 9.819], [3.226, 9.005, 8.206], [3.298, 1.019, 3.087], [4.628, 5.423, 9.938], [4.345, 2.931, 1.072], [0.766, 4.721, 5.757], [0.965, 7.59, 4.631], [6.617, 0.855, 9.948], [10.308, 6.642, 7.386], [9.001, 8.514, 3.39], [5.637, 4.054, 3.081], [5.215, 1.555, 4.831], [0.932, 2.187, 9.625], [2.377, 3.951, 3.29], [1.266, 9.52, 2.13], [3.926, 2.284, 8.848], [4.143, 3.941, 5.908], [1.684, 1.735, 5.083], [8.11, 4.923, 6.119], [0.571, 9.661, 6.747], [1.962, 6.302, 0.941]], "O": [[3.463, 1.394, 4.916], [9.453, 9.895, 7.249], [2.661, 7.667, 4.467], [4.469, 9.755, 1.023], [8.407, 10.111, 2.82], [2.756, 9.951, 3.21], [9.809, 5.298, 6.358], [4.12, 2.864, 7.25], [8.922, 1.92, 1.991], [3.485, 1.489, 1.377], [7.204, 8.022, 3.099], [7.079, 2.526, 9.886], [6.157, 0.637, 5.901], [1.305, 5.689, 7.263], [3.468, 8.74, 9.891], [4.828, 9.224, 4.899], [7.573, 4.883, 7.78], [5.356, 3.323, 4.668], [4.34, 10.079, 7.426], [6.341, 5.072, 10.349], [3.909, 6.537, 0.514], [4.102, 3.646, 10.164], [1.485, 9.496, 8.26], [7.388, 6.145, 5.114], [1.874, 2.252, 3.345], [4.554, 8.089, 2.57], [1.103, 0.281, 5.789], [10.394, 8.654, 10.449], [10.097, 4.125, 2.674], [9.22, 1.833, 7.132], [5.44, 6.669, 8.625], [10.438, 0.749, 9.187], [0.238, 2.849, 0.402], [5.24, 0.785, 3.213], [0.223, 0.22, 2.505], [4.76, 5.542, 6.173], [8.838, 8.725, 5.094], [8.547, 4.133, 0.668], [2.491, 1.365, 9.461], [1.657, 5.681, 10.036], [9.071, 6.546, 3.087], [4.87, 1.022, 9.725], [1.741, 10.316, 0.514], [3.39, 7.629, 7.191], [7.73, 0.21, 8.785], [2.201, 8.01, 1.448], [1.369, 3.481, 8.539], [8.627, 7.483, 7.468], [6.716, 8.969, 6.791], [2.505, 4.201, 5.093], [3.953, 3.95, 2.489], [3.506, 5.301, 8.447], [0.435, 7.956, 6.285], [8.206, 7.144, 0.067], [0.196, 8.429, 3.256], [8.271, 3.416, 5.263], [10.643, 6.452, 1.176], [6.88, 10.595, 0.736], [1.647, 5.245, 2.324], [0.329, 2.953, 5.559], [9.377, 1.176, 4.499], [9.975, 6.349, 9.132], [0.503, 5.899, 4.32], [6.541, 5.437, 2.748], [6.084, 3.163, 1.537]], "Si": [[3.701, 8.681, 3.848], [3.774, 8.229, 0.851], [9.443, 0.71, 2.937], [9.805, 7.16, 10.549], [1.861, 4.997, 8.633], [10.545, 5.686, 2.728], [7.44, 6.462, 3.553], [7.049, 3.71, 0.267], [9.4, 2.349, 5.593], [9.689, 3.21, 1.386], [5.454, 9.897, 6.297], [8.296, 8.773, 6.556], [4.314, 6.386, 7.43], [9.108, 0.615, 8.159]], "Zr": [[6.202, 9.814, 2.306], [7.481, 6.373, 8.948]]}}, "run_times": ["melt and quench on the learned potential PET-MAD-S 1.6 (with VASP's single points, to correct its pressure), 6 runs (98 to 103 atoms): 5,318 to 6,305 s each on 4 vCPUs (AMD EPYC).", "r²SCAN+rVV10 relaxation in VASP, 6 runs (98 to 103 atoms): 208 to 470 s each on 16 vCPUs (AMD EPYC, Intel Xeon).", "r²SCAN response to a field in VASP, 4 runs (98 to 103 atoms): 832 to 1,337 s each on 16 vCPUs (AMD EPYC, Intel Xeon).", "r²SCAN response to a field in VASP (again, by damped steps, as the Born charges had missed their sum rule) (103 atoms): 1,535 s on 16 vCPUs (AMD EPYC).", "r²SCAN+rVV10 force constants in VASP, 4 runs (98 to 103 atoms): 454 to 701 s each on 16 vCPUs (AMD EPYC, Intel Xeon).", "r²SCAN+rVV10 elastic constants in VASP, 6 runs (98 to 103 atoms): 600 to 706 s each on 16 vCPUs (AMD EPYC, Intel Xeon).", "HSE06 levels in VASP, 4 runs (98 to 103 atoms): 85 to 200 s each on 16 vCPUs (AMD EPYC, Intel Xeon).", "r²SCAN optical spectrum in VASP, 4 runs (98 to 103 atoms): 466 to 618 s each on 16 vCPUs (AMD EPYC, Intel Xeon)."]}